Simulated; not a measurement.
{"formula": "Sc2Ni2Si", "space_group": "C2/c", "property": "relaxed structure and formation energy", "method": {"name": "r²SCAN", "program": "dft", "known_error": "On alloys and other crystals with few anions or none in our tests, it missed measured formation enthalpies by 0.05 eV per atom and volumes by 1.5% on average. Its competing phases and elements may have used any of our builds. Put on one zero, their energies agreed within 0.13 meV per atom in nine of ten, but about one magnetic run in fifty ended in another state."}, "notes": ["A learned potential took the relaxation's first steps, and DFT finished it. No distortion of lower symmetry was looked for, except any that an order of spins or orbitals brings, so the crystal may be unstable against one.", "The hull is built from a list of measured and predicted phases of these elements, in the same method. Most of those were relaxed by a learned potential and then loosely by DFT, which in a few left the potential's cell as it was.", "In our tests the cohesive energies of 22 transition metals missed by 0.4 eV per atom on average, and a compound carries its elements' errors in proportion.", "The states at the Fermi level are averaged over about 0.1 eV.", "The formation energy is relative to hcp Sc (ferromagnetic in r²SCAN, unlike the real metal; the moments lower that metal by about 40 meV per Sc atom), ferromagnetic fcc Ni and diamond Si."], "structure": {"cell": {"a": 8.637, "b": 5.055, "c": 7.177, "beta": 103.82}, "sites": [["Sc", "8f", 0.1507, 0.1401, 0.1503], ["Ni", "8f", 0.1302, 0.3675, 0.4991], ["Si", "4e", 0, 0.6482, 0.25]], "relaxed_in": "r²SCAN", "before_relaxation": {"source": "a calculated one from the Alexandria database", "space_group": "C2/c", "cell": {"a": 8.728, "b": 5.106, "c": 7.175, "beta": 104.47}, "sites": [["Sc", "8f", 0.1519, 0.1382, 0.1512], ["Ni", "8f", 0.1295, 0.3687, 0.4976], ["Si", "4e", 0, 0.6588, 0.25]]}}, "values": {"formation_energy_eV_per_atom": -0.716, "energy_above_hull_meV_per_atom": 20, "cohesive_energy_eV_per_atom": 5.12, "band_gap_eV": 0.0, "states_at_fermi_level_per_eV_per_atom": 0.6, "unenhanced_sommerfeld_coefficient_mJ_per_K2_per_mol_of_atoms": 1.41, "density_g_per_cm3": 5.14, "volume_Å3_per_atom": 15.21, "magnetic_order": "none", "dimensions_of_bonding": 3, "is_polar": false, "nearest_neighbours_Å": {"Ni–Si": 2.34, "Sc–Ni": 2.67}, "neighbours": {"Sc": "6 Ni at 2.67 to 2.80 Å, 4 Si at 2.93 to 3.05 Å and 5 Sc (2 at 3.19, 2 at 3.26 and 1 at 3.28 Å)", "Ni": "2 Si at 2.34 and 2.35 Å, 2 Ni at 2.38 and 2.62 Å and 6 Sc at 2.67 to 2.80 Å", "Si": "4 Ni (2 at 2.34 and 2 at 2.35 Å) and 8 Sc at 2.93 to 3.05 Å [distorted icosahedron]"}, "shortest_distances_of_other_pairs_Å": {"Si–Si": 3.89}, "lowest_mixture_of_other_formulas": [{"formula": "Sc2Ni3Si", "space_group": "P6_3/mmc", "share_of_atoms": 0.75, "formation_energy_eV_per_atom": -0.735, "structure_is_by_analogy": true}, {"formula": "Sc5Si3", "space_group": "P6_3/mcm", "share_of_atoms": 0.2, "formation_energy_eV_per_atom": -0.81, "structure_is_from": "the Materials Project"}, {"formula": "ScNi", "space_group": "Pm-3m", "share_of_atoms": 0.05, "formation_energy_eV_per_atom": -0.466, "structure_is_from": "the Materials Project"}], "energy_above_that_mixture_meV_per_atom": 20}, "notes_on_the_results": {"notes": ["Another structure of this formula, one from Alexandria in space group Immm, is level with the crystal, and has nearly the same volume.", "No lower state came from starting with parallel or opposed spins."]}, "run_times": {"relaxation_and_ground_state": ["The learned potential PET-OMat, first guess at the structure, which DFT may not use (10 atoms): 10 s on 4 vCPUs (Intel Xeon).", "r²SCAN single point, 2 runs (10 atoms): 21 s (240 k-points, light settings) and 27 s (75 k-points, spin-polarised) on 4 vCPUs (Intel Xeon).", "r²SCAN single point, 9 runs: from 12 s (10 atoms, 240 k-points, spin-polarised, light settings) to 35 s (20 atoms, 120 k-points, spin-polarised, light settings) on 16 vCPUs (Intel Xeon), summing to 3.1 min.", "r²SCAN relaxation (10 atoms, 240 k-points, 6 steps): 23 s on 16 vCPUs (Intel Xeon).", "r²SCAN single point with band energies (10 atoms, 300 k-points, bands at 399 k-points): 34 s on 16 vCPUs (Intel Xeon).", "Together these used 68 vCPU-minutes."]}}